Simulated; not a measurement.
{"fragment": "H", "formula": "H", "covered_by": "(EtCp)*, 3 in the cell, or 1.8 a nm²", "abbreviations": {"EtCp": "ethylcyclopentadienyl, C7H9"}, "face": "Ru(10-15)", "about": "Part of a network of reactions for the thermal atomic layer deposition of Ru on itself. The slab was cut from the crystal at rev-vdW-DF2's lattice (a = 2.711, c = 4.276 Å), and is 7.2 Å thick, with its lowest 50% of atoms held. It has narrow (0001) terraces, between steps of both close-packed sorts. In rev-vdW-DF2's tests of this slab with Cl, CO and an adatom, a finer k-mesh than the energies' moved an energy of adsorption by up to 0.01 eV (0.6%), a wider cell (where the site was the same) by 0.01 eV (0.6%), and more held layers by 0.13 eV (7.0%), where the percentages are of those energies' mean size.", "method": "Plane-wave PAW DFT in our DFT code. rev-vdW-DF2 made the structures and vibrations, from starts that learned potentials proposed, and r²SCAN+rVV10, optB88-vdW and RPBE are single points on those structures. optB88-vdW is close kin to rev-vdW-DF2, so their agreement shows little. RPBE has no dispersion, so it binds large fragments too weakly, to the slab and to each other. A star marks what is adsorbed. Energies are electronic, with no zero-point energy unless they say so. PET-MAD ran with D3 dispersion. The slab is Ru100, with its lowest 50 atoms held, in a cell of 1.69 nm² by 25 Å, with a dipole correction. Its k-mesh is 2×2 shifted for structures and 2×2 shifted for energies, which are extrapolated from a Gaussian smearing of 0.2 eV. Each energy had a search for lower electronic states. rev-vdW-DF2's also tested for a magnet, and the other methods have spin only where it found one. In a bond or a structure the slab's atoms are marked (s) and the layer's (l), and z is from the slab's highest atom under the layer alone. Atoms count as bonded within 1.22 times the sum of their covalent radii plus 0.1 Å, and hollows of different stacking aren't told apart. Wavenumbers are with the slab held still, so by the reduced mass the stretch of a bond to one of its atoms is too low, by up to about half where that atom is much the lighter. The layer is held still too, so the stretch of a heavy atom's bond to one of its light atoms can be several times too low. The layer's copies are spectators, and whatever the equation names is added to them. Every structure has that same count, which stay whole on the slab but are arranged anew, and its energy is taken against the layer alone, as its own search arranged it, which needn't be the lowest way. What is added can squeeze the spectators into the rest of a small cell, which can cost more than on a wide face at this coverage. Only a metal atom that is added, bare or in a complex, may bond to spectators, and not if one of its ligands is their like. Any other bond to one counts as another species, and so as another step. Whether such a layer would form, or last at a process's temperature, isn't tested here.", "the_layer_alone_in_rev-vdW-DF2": {"copies_by_their_bonds": {"C to 1 Ru (×4)": 2, "C to 1 Ru (×5)": 1}}, "known_errors": ["Against 9 binding energies of H, O and small molecules on Ru, Rh and Ir, derived from measurements, the mean absolute error was 0.33 eV (29% of the mean size) in rev-vdW-DF2, 0.49 (43%) in r²SCAN+rVV10, 0.33 (29%) in optB88-vdW and 0.29 (25%) in RPBE. In rev-vdW-DF2, all of them were too strong. RPBE's error is mostly that of NH₃ and two alkanes, which it binds too weakly or not at all. In rev-vdW-DF2, 7 differences between them of over 0.2 eV (0.61 on average) were 25% off, and 100% had the right sign. So rev-vdW-DF2 missed our pass mark (0.2 eV and 25%, with differences under 50% off and 85% right in sign). Trends between faces are barely tested. No measured case had a halogen, a precursor or a large ligand, or was on Mo or a compound.", "That check is of clean faces. Among spectators only two values were checked, water's binding among O on Ru and CO's barrier to burning among O on Rh (with 0.44 of a layer, against the measured 0.5), and the mean absolute error was 0.18 eV (20% of the mean size) in rev-vdW-DF2, 0.33 (37%) in r²SCAN+rVV10, 0.18 (21%) in optB88-vdW and 0.27 (30%) in RPBE. These are too few for a pass.", "A lower arrangement may exist. A fragment that is no step's reactant has seldom had such a start.", "Of 161 random states and tops on covered faces, a search twice as long from another seed found one lower by over 0.1 eV for 29 (18%), by 1.12 eV at most, and only a higher one for 25. It found one for 1 of the 2 that had none.", "In 14 random cases with no spin in the narrower cells, VASP's r²SCAN+rVV10 gave the saddles' heights over their two ends within 0.008 eV of this program's on average (1.0% of their mean size), and 0.04 eV at worst."], "search": "The learned potential PET-MAD relaxed 66 starts, and then 32 changes to the lowest. Some were set aside, as it bonded to a spectator (3 starts); a spectator broke up (2 starts). Another learned potential relaxed the lowest again. DFT relaxed 4 of the proposed structures.", "reaction": "0.5 H2(g) → H*", "its_energy_eV": {"covered": {"rev-vdW-DF2": -0.7, "r²SCAN+rVV10": -0.83, "optB88-vdW": -0.6, "RPBE": -0.5, "range": "0.33 eV, 50% of their mean size (0.23 eV without RPBE)", "signs": "agree"}, "clean": {"rev-vdW-DF2": -0.64, "r²SCAN+rVV10": -0.76, "optB88-vdW": -0.61, "RPBE": -0.53}}, "rise_from_the_clean_face_eV": {"rev-vdW-DF2": -0.05, "r²SCAN+rVV10": -0.07, "optB88-vdW": 0.01, "RPBE": 0.02, "range": "0.09 eV, of values near zero (0.08 eV without RPBE)", "signs": "too near zero to tell"}, "in_rev-vdW-DF2": {"bonded": "H to 3 Ru", "bonded_on_the_clean_face": "H to 2 Ru", "bonds_to_the_slab_Å": {"H1–Ru(s)": [1.87, 1.89, 1.99]}, "bader_charge_e": -0.29, "work_function_eV": {"the_layer_alone": 3.8, "with_it": 3.77}, "wavenumbers_cm-1": "514 908 1128", "to_the_nearest_spectators_Å": ["H1–H(l) 3.36", "H1–H(l) 3.72", "H1–H(l) 4.07"], "structure_Å": "H1 0.00 0.00 0.83; Ru(s) 1.04 0.56 -0.78; Ru(s) -1.49 0.75 -0.03; Ru(s) -0.17 -1.68 -0.03; H(l) 3.07 1.06 1.69; H(l) -1.61 2.95 2.41; H(l) -3.95 -0.39 1.72"}, "notes": ["Some of the clean face's values are from a cell of another width."], "run_times": ["a search for a fragment's layers with the learned potential PET-MAD (260 atoms): 8,901 s on 16 vCPUs (AMD EPYC).", "anneals by molecular dynamics, and relaxations with a learned potential, and not DFT (148 atoms): 145 s on one shared H100.", "relaxations with a learned potential, and not DFT, 2 runs (148 to 149 atoms): 2 to 3 s each on one shared H100.", "rev-vdW-DF2 relaxation of a slab in our DFT code, 8 runs (148 to 149 atoms): 426 to 940 s each on 16 vCPUs (AMD EPYC, Intel Xeon).", "rev-vdW-DF2 single point on a slab in our DFT code, with a search for lower electronic states, 4 runs (148 to 149 atoms): 83 to 1,580 s each on 16 vCPUs (AMD EPYC, Intel Xeon).", "a search for a fragment's poses with the learned potential PET-MAD (101 atoms): 103 s on 16 vCPUs (AMD EPYC).", "a search for a fragment's poses among spectators with the learned potential PET-MAD (149 atoms): 630 s on 16 vCPUs (AMD EPYC).", "r²SCAN+rVV10 single point on a slab in our DFT code, with a search for lower electronic states, 2 runs (148 to 149 atoms): 333 to 482 s each on 16 vCPUs (AMD EPYC).", "optB88-vdW single point on a slab in our DFT code, with a search for lower electronic states, 2 runs (148 to 149 atoms): 127 to 184 s each on 16 vCPUs (AMD EPYC, Intel Xeon).", "RPBE single point on a slab in our DFT code, with a search for lower electronic states, 2 runs (148 to 149 atoms): 91 to 281 s each on 16 vCPUs (Intel Xeon).", "rev-vdW-DF2 force constants of an adsorbate by finite differences in our DFT code (149 atoms): 717 s on 16 vCPUs (Intel Xeon)."]}